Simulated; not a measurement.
{"formula": "Tl3NbSe2S2", "space_group": "Fmm2", "property": "band gap", "method": {"name": "HSE06, without phonons or spin–orbit coupling, but for the values that name the coupling", "program": "dft", "known_error": "In our tests on 56 compounds of Tl, Pb or Bi, HSE06 without spin–orbit coupling missed the measured gap by 0.5 eV on average, and was usually too wide."}, "notes": ["The change that spin–orbit coupling makes to the gap is from HSE06 made self-consistent with it.", "In our tests on 16 gaps under 4 eV, HSE06 with the coupling was 0.2 eV narrower than measured on average, and it can be 1 eV narrower in an ionic crystal.", "Coordinates of k are in the reciprocal axes of the conventional cell."], "values": {"band_gap_eV": 2.32, "gap_type": "direct", "valence_top_at": "zone-boundary point k = (1, 0, 0)", "conduction_bottom_at": "zone-boundary point k = (1, 0, 0)", "least_direct_gap_eV": 2.32, "band_gap_with_spin_orbit_eV": 2.01, "gap_type_with_spin_orbit": "indirect", "least_direct_gap_with_spin_orbit_eV": 2.12}, "structure": {"cell": {"a": 10.596, "b": 11.299, "c": 7.79}, "sites": [["Tl", "4a", 0, 0, 0], ["Tl", "8b", 0.25, 0.25, 0.054], ["Nb", "4a", 0, 0, 0.5083], ["Se", "8c", 0, 0.1781, 0.3354], ["S", "8d", 0.1723, 0, 0.681]], "relaxed_in": "r²SCAN+rVV10", "starting_structure": "a calculated one, made by putting other elements into a structure from the Materials Project or the Crystallography Open Database and relaxing it with the learned potential PET-OMat"}, "ground_state": {"method": "r²SCAN+rVV10", "program": "dft", "energy_above_hull_meV_per_atom": 13, "band_gap_eV": 1.9, "band_gap_with_spin_orbit_eV": 1.68, "magnetic_order": "none"}, "run_times": {"this_property": ["HSE06 single point with band energies, 2 runs (8 atoms): 9 s (3×3×3 k-mesh, bands at 2 k-points) and 15 s (45 k-points, bands at 5 k-points) on 16 vCPUs (AMD EPYC).", "HSE06+SOC single point with band energies (8 atoms, 3×3×3 k-mesh, bands at 2 k-points): 75 s on 16 vCPUs (AMD EPYC).", "Together these used 26 vCPU-minutes."]}}